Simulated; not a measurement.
{"formula": "Sc4Sb3Se", "space_group": "Cmmm", "property": "electron–phonon coupling and superconductivity", "method": {"name": "Harmonic phonons and their coupling to the electrons by linear response in r²SCAN, without spin–orbit coupling, and then the isotropic Eliashberg equations, with an assumed μ* of 0.13, the conventional value (arXiv:cond-mat/9604124), which we take at the phonons' root mean square energy", "program": "dft", "known_error": "In our tests on 39 superconductors it gave 0.3 to 5.5 times the measured transition temperature, and typically 1.3 times, on 20 its λ was typically 1.5 times the value inferred from experiment, and a few metals that hardly superconduct, or don't, got transitions of up to 12 K."}, "notes": ["The mesh of phonons stands for a supercell 12 Å wide. The electrons' smearing of 0.4 eV, with which the phonons were calculated, can hide a weak charge-density wave. For the sums over the Fermi surface, the phonons and their coupling were interpolated onto a much denser mesh.", "A transition temperature of zero means that none was found down to 0.1 K."], "caution": "Some of these results are doubtful; see the notes after them.", "values": {"electron_phonon_coupling_lambda": 0.19, "lambda_by_the_element_that_moves": {"Sc": 0.11, "Sb": 0.06, "Se": 0.02}, "three_lowest_branches_share_of_lambda_percent": 9, "most_strongly_coupled_share_of_the_zone_that_gives_half_of_lambda_percent": 38, "superconducting_temperature_K": 0.0, "superconducting_temperature_at_other_mu_star_K": {"0.10": 0, "0.16": 0}, "superconducting_temperature_anisotropic_K": 0.0, "sommerfeld_coefficient_with_phonon_enhancement_mJ_per_K2_per_mol_of_formula_units": 6.5, "states_of_both_spins_at_fermi_level_per_eV_per_atom": 0.29, "plasma_energy_eV": 3.5, "root_mean_square_fermi_speed_1e6_m_per_s": 0.62, "coupling_weighted_logarithmic_mean_phonon_energy_meV": 19, "coupling_weighted_root_mean_square_phonon_energy_meV": 21, "lambda_times_mean_square_phonon_energy_meV2": 85, "phonon_energy_below_which_half_of_lambda_lies_meV": 22, "highest_phonon_energy_meV": 31}, "structure": {"cell": {"a": 8.191, "b": 11.557, "c": 4.09}, "sites": [["Sc", "4g", 0.2444, 0, 0], ["Sc", "4j", 0, 0.2464, 0.5], ["Sb", "2c", 0.5, 0, 0.5], ["Sb", "4e", 0.25, 0.25, 0], ["Se", "2d", 0, 0, 0.5]], "relaxed_in": "r²SCAN", "starting_structure": "a calculated one from the Alexandria database"}, "ground_state": {"method": "r²SCAN", "program": "dft", "energy_above_hull_meV_per_atom": 15, "magnetic_order": "none"}, "notes_on_the_results": {"notes": ["With an eighth of the points on the mesh for the Fermi surface, λ comes out within 1%. The full mesh's density of states is within 3% of the converged one. The phonons' own mesh wasn't refined. The phonons were calculated directly at none of the wavevectors that would double the primitive cell, so an instability there could be missed."]}, "run_times": {"this_property": ["r²SCAN single point, 2 runs (8 atoms): 6 s (54 k-points) and 38 s (432 k-points) on 4 vCPUs.", "r²SCAN relaxation (8 atoms, 224 k-points, 2 steps): 10 s on 4 vCPUs (AMD EPYC 9R45).", "r²SCAN DFPT electron–phonon coupling with its ground state, Boltzmann resistivity and Eliashberg equations (8 atoms, 243 k-points, 9-point q-mesh, 4,608-point fine k- and q-mesh): 15 min on 60 vCPUs (Intel Xeon).", "Together these used 15 vCPU-hours."]}}